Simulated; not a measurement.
{"formula": "TaRhPt", "space_group": "Imm2", "property": "orbital make-up of the electronic states", "method": {"name": "r²SCAN, with Löwdin's projections of the states", "program": "our DFT code", "known_error": "In our tests on 61 crystals, our DFT code and VASP agreed within 0.05 eV on a centre and 1 point on a share nine times in ten, but another choice of orbitals often changes a share by 10 to 60% of itself, and typically moves a centre by 0.1 eV, or by 0.3 for an early metal's d and 0.7 for a metal's p."}, "notes": ["Our DFT code projects the states on free atoms' orbitals, made orthogonal by Löwdin's method, and our own script averages over energy, so counts and shares are approximate.", "A shell's centre is the mean energy of the middle 80% of its filled states, over all its element's atoms, and its marks are the means around their 10% and 90% points. Its count includes its share of the bonds, so a formally empty shell has one too.", "Energies are from the Fermi level, and states are counted down to −12 eV, or −17 for Ta 5d. A shell may have gaps between its marks, so its centre is a mean and needn't be a level. Weight in a distant band can pull a mark far out, and the centre too.", "Densities of states are of both spins, and are converged to about 5%, except beside narrow peaks and in dips. Those at the Fermi level are averaged over about 0.1 eV, so beside a steep edge they take in its tail.", "The rest of the states lies in shells that aren't named, such as most elements' outer s, or in no orbital, as between the atoms. Most metals' empty p shells aren't projected on, so their neighbours' counts and shares take in part of that weight.", "These states are calculated without spin–orbit coupling, which would split Pt 5d and Ta 5d."], "values": {"filled_shells": {"Ta 5d": {"electrons_per_atom": 3.8, "centre_eV": -3.01, "lower_mark_eV": -5.8, "upper_mark_eV": -0.5}, "Rh 4d": {"electrons_per_atom": 8.3, "centre_eV": -2.62, "lower_mark_eV": -5.3, "upper_mark_eV": -0.7}, "Pt 5d": {"electrons_per_atom": 8.9, "centre_eV": -3.86, "lower_mark_eV": -5.7, "upper_mark_eV": -1.2}}, "states_at_the_fermi_level_per_eV_per_atom": 0.6, "mean_states_per_eV_per_atom_in_ranges_from_the_fermi_level": {"−1.5 to 0 eV": 1.11, "−0.3 to 0 eV": 0.63, "0 to 0.3 eV": 0.59, "0 to 1.5 eV": 0.52}, "shares_at_the_fermi_level_percent": {"Ta 5d": 39, "Rh 4d": 28, "Pt 5d": 18, "the rest": 15}, "states_at_the_fermi_level_per_eV_per_atom_of_its_element": {"Ta 5d": 0.71, "Rh 4d": 0.5, "Pt 5d": 0.32}}, "structure": {"cell": {"a": 2.859, "b": 3.782, "c": 8.569}, "sites": [["Ta", "2a", 0, 0, 0], ["Rh", "2a", 0, 0, 0.3431], ["Pt", "2a", 0, 0, 0.6696]], "relaxed_in": "r²SCAN", "starting_structure": "a calculated one from the Alexandria database"}, "ground_state": {"method": "r²SCAN", "program": "our DFT code", "energy_above_hull_meV_per_atom": 69, "magnetic_order": "none"}, "notes_on_the_results": {"notes": ["Within 1.5 eV of the Fermi level the density of states, per eV and atom and averaged over about 0.1 eV, is highest (1.73) at −0.95 eV. It stays above half of that from −1.98 to −0.38 eV, which reaches beyond those 1.5 eV. Within 1.5 eV of the Fermi level it is lowest (0.41) at the upper end of that range."]}, "run_times": {"this_property": ["Our DFT code, r²SCAN single point with density of states (3 atoms, 13×13×13 k-mesh, 24×24×24 k-mesh for the density of states): 23 s on 16 vCPUs (AMD EPYC)."]}}